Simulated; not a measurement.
{"material": "Pnma Co₂Si(100) on R-3m YOF(01-12)", "family": "metals on semiconductors and insulators", "design": {"substrate": "YOF", "film": "Co2Si", "fit": 1}, "method": "One abrupt interface between two stoichiometric slabs in vacuum, at 0 K, with the film strained to the substrate. Indices are on the axes of each space group's standard setting. Each crystal was relaxed beforehand in r²SCAN+rVV10 in VASP. The learned potential PET-MAD ranked its faces and endings, and with D3 chose the arrangement, and but for magnetic metals and some other magnets set the film's thinning and inner displacements and each slab's far face, which DFT holds as they are. r²SCAN+rVV10 in our DFT code (PAW, 480 eV, dipole correction) relaxed up to 6 Å on each side of the interface, and the same atoms of each slab alone, for up to three pairs of endings. The values are those of the pair with the highest work of separation less the cost of its two cuts, which is the potential's less what the bare slabs gain in DFT. Band edges are those of the unstrained bulk crystals in HSE06, plus any spin–orbit shift from r²SCAN in VASP, lined up by the atoms' potentials in each slab's middle, and followed to the interface along any field there.", "check_against_measurements": {"summary": "The barriers were compared with published measurements on 249 pairs, whatever face was measured and with a pair's two barriers related by its measured gap, and were 0.45 eV off for electrons and 0.53 for holes (root mean square), with the largest misses on wide gaps. Their differences between two substrates under one metal beat predicting none, though for electrons only narrowly without the gaps of over 5 eV, but those between two metals on one substrate didn't: they were 0.44 eV off against 0.38, though 70% of those measured at 0.2 eV or more had the right sign. The works were compared with those of 62 pairs, mostly from liquid drops on ceramics or glass and then raised by 28% (the median by which the solid metals' calculated surface energies exceed their liquids' measured surface tensions), and were 0.76 J/m² too high on average, most of all on nitrides, SiC and diamond, and their differences were worse than predicting none (1.04 against 0.54 J/m²). The dipole is unchecked. Where two metals' barriers were calculated to differ by 0.65 eV or more, the measured difference was typically a third of that, so a ranking of metals is the calculation's, and may not hold in real contacts. The 25 electron barriers that were calculated at 0.6 eV or less, with 1.5 eV or more for holes, were 0.5 eV too low on average. About a fifth of the library was added after this comparison: most of its magnets, ordered alloys and semimetals, every crystal of over 24 atoms, and those with Pr, Nd or a noble gas. Eleven electron barriers with those metals, seven of them Cr's, were then 0.77 eV off, or 0.43 without Cr on BN, which was 2.2 eV too low. Three more were stopped unfinished.", "properties": {"electron barrier": {"bar": "missed, with an error in a change of substrate of 0.63 eV, against a bar of 0.40 and 1.31 for predicting no change", "least_change_taken_as_resolved": "0.65 eV"}, "hole barrier": {"bar": "missed, with an error in a change of substrate of 0.80 eV, against a bar of 0.40 and 1.71 for predicting no change", "least_change_taken_as_resolved": "0.8 eV"}}, "failed": {"a barrier's change between two metals on one substrate": "an error of 0.44 eV, against a bar of 0.40 and 0.38 for predicting no change", "work of separation": "an error in a change of 1.04 J/m², against a bar of 0.45 and 0.54 for predicting no change"}}, "known_limit": "Against measurements of liquid metals on crystals with a gap, this method's works of separation did worse than predicting no change. They are those of ideal, clean faces, and can be many times the measured ones, above all on diamond, SiC and nitrides. Our DFT code often warns that a k-mesh, which is shifted off Γ, lacks the crystal's symmetry. For 107 bulk crystals with that warning, the HSE06 gaps were within 0.1 eV of VASP's. Its effect on the slabs is untested.", "warnings": ["Co₂Si is taken to have no magnetic order, and so has no spin here, whether or not r²SCAN would give it a moment.", "Nothing tests how far the two crystals would react in time, or whether this interface could be grown. Other faces, endings or oxygen contents can give very different values."], "substrate": {"formula": "YOF", "space_group": "R-3m", "lattice_lengths_A": [3.786, 3.786, 18.832], "face": "(01-12)", "cells_in_the_ending": 1, "outer_planes_before_relaxing": "OF, Y₂ at 0.8 Å, OF at 1.6 Å", "on_the_relaxed_bare_face": "each element's outermost atom lies at a depth of 0.0 Å for F, 0.1 Å for O and 0.9 Å for Y", "hse06_gap_eV": 6.66, "r2scan_rvv10_gap_without_spin_orbit_coupling_eV": 5.47, "spin_orbit_coupling_included": true, "bare_ionisation_energy_eV": 7.59, "bare_electron_affinity_eV": 0.93}, "film": {"formula": "Co2Si", "space_group": "Pnma", "lattice_lengths_A": [4.798, 3.659, 6.982], "face": "(100)", "cells_in_the_ending": 1, "outer_planes_before_relaxing": "Co, Co at 0.4 Å, CoSi at 1.1 Å, CoSi at 1.7 Å", "on_the_relaxed_bare_face": "each element's outermost atom lies at a depth of 0.0 Å for Co and 0.7 Å for Si", "note": "The lattice lengths are the unstrained crystal's, and the bare levels the strained film's.", "bare_work_function_eV": 4.1}, "fit": "1 cell of Co₂Si(100) on 1 of YOF(01-12), with [010] along [2-1-10], in 25.2 Å² and 66 atoms; the film is strained by +3.5% and −4.8% in the plane and +0.7% along its normal", "values": {"electron_barrier_eV": 2.63, "hole_barrier_eV": 4.03, "work_of_separation_J_per_m2": 1.92, "shortest_distance_across_A": 1.87, "interface_dipole_eV": 0.55}, "standard_errors": {}, "definitions": {"electron_barrier_eV": "The substrate's conduction edge less the Fermi level.", "hole_barrier_eV": "The Fermi level less the substrate's valence edge.", "work_of_separation_J_per_m2": "The energy to part the interface into two relaxed slabs, with the film still strained.", "shortest_distance_across_A": "The shortest distance between an atom of the substrate and one of the film.", "interface_dipole_eV": "How far joining raises the film's levels against the substrate's, from where a common vacuum level puts them."}, "search": ["the learned potential PET-MAD, with D3's dispersion, relaxed 48 placings of 3 pairs of endings, and has a work of separation of 2.06 J/m² for this one", "YOF ends, before relaxing and in one cell of its face, in OF, Y₂ at 0.8 Å, OF at 1.6 Å", "Co₂Si ends, before relaxing and in one cell of its face, in Co, Co at 0.4 Å, CoSi at 1.1 Å, CoSi at 1.7 Å"], "other_endings": ["in the same DFT with Co₂Si ending in Co, CoSi at 0.7 Å, CoSi at 1.3 Å, Co at 2.0 Å, which ranks 0.35 J/m² behind: electron barrier 2.98 eV, hole barrier 3.68 eV, dipole +0.58 eV and work of separation 1.54 J/m², with a bare work function of 4.48 eV for Co₂Si and Co–O nearest across (its joined cell's furthest atom, of Co, moved 0.18 Å)", "in the same DFT with Co₂Si ending in CoSi, CoSi at 0.7 Å, Co at 1.4 Å, Co at 1.8 Å, which ranks 0.66 J/m² behind: electron barrier 2.89 eV, hole barrier 3.77 eV, dipole +0.99 eV and work of separation 1.28 J/m², with a bare work function of 4.81 eV for Co₂Si and Co–O nearest across (its joined cell's furthest atom, of Si, moved 0.25 Å)"], "bonding": "shortest distance across 1.87 Å (Co–O, the film's atom first); contacts within 1.17 times their covalent radii and 0.7 Å of both atoms' shortest: Co–O 4.0 per nm² at 1.87 Å, Co–F 4.0 per nm² at 1.99 Å, Si–Y 7.9 per nm² at 3.37–3.44 Å", "structure": {"cell_A": [[3.786, 0.0, 0.0], [0.0, 6.647, 0.0], [0.0, 0.0, 43.2]], "symbols": "O F Y Y F O O F Y Y F O O F Y Y F O O F Y Y F O O F Y Y F O O F Y Y F O Co Si Si Co Co Co Co Si Si Co Co Co Co Si Si Co Co Co Co Si Si Co Co Co Co Si Si Co Co Co", "substrate_atoms": 36, "positions_from_the_learned_potential_A": [[0.0, 4.6, 6.74], [1.89, 1.25, 6.6], [0.0, 2.54, 7.49], [1.89, 5.51, 7.51], [3.79, 0.27, 8.22], [1.9, 3.37, 8.33], [1.89, 5.73, 9.76], [0.0, 2.28, 9.84], [1.89, 3.61, 10.55], [3.79, 6.62, 10.62], [1.89, 1.32, 11.32], [3.79, 4.49, 11.39], [0.0, 0.18, 12.89], [1.89, 3.33, 12.95], [0.0, 4.68, 13.64], [1.89, 1.06, 13.74], [3.79, 2.41, 14.43], [1.89, 5.57, 14.49], [1.89, 1.26, 15.99], [0.0, 4.41, 16.05], [1.89, 5.76, 16.73], [0.0, 2.14, 16.84], [1.89, 3.49, 17.52], [3.79, 6.64, 17.58], [0.0, 2.34, 19.11], [1.89, 5.49, 19.18], [3.79, 0.19, 19.81], [1.89, 3.22, 19.92], [3.78, 4.56, 20.68], [1.89, 1.07, 20.71], [1.89, 3.44, 22.2], [0.0, 6.54, 22.27], [1.89, 1.26, 22.9], [3.78, 4.28, 23.03], [1.89, 5.64, 23.73], [3.78, 2.14, 23.68], [0.0, 6.61, 36.6], [0.01, 4.41, 36.41], [1.9, 1.1, 36.09], [1.9, 3.34, 35.75], [1.9, 5.6, 35.3], [0.0, 2.02, 35.09], [0.0, 4.29, 34.17], [0.01, 6.54, 34.25], [1.9, 3.2, 33.55], [1.9, 0.97, 33.64], [1.9, 5.33, 32.86], [0.0, 2.35, 32.59], [0.0, 0.06, 31.93], [0.0, 4.48, 31.75], [1.9, 1.16, 31.32], [1.9, 3.38, 31.17], [1.9, 5.72, 30.46], [0.0, 1.93, 30.2], [0.01, 4.28, 29.51], [0.0, 6.49, 29.32], [1.9, 3.18, 28.92], [1.9, 0.95, 28.73], [1.9, 5.25, 28.03], [0.0, 2.4, 27.83], [0.01, 0.04, 27.08], [0.01, 4.47, 26.49], [1.9, 1.06, 26.41], [1.9, 3.27, 26.56], [1.9, 5.57, 25.7], [0.01, 2.1, 25.52]], "relaxed_positions_A": [[0.0, 4.6, 6.74], [1.89, 1.25, 6.6], [0.0, 2.54, 7.49], [1.89, 5.51, 7.51], [3.79, 0.27, 8.22], [1.9, 3.37, 8.33], [1.89, 5.73, 9.76], [0.0, 2.28, 9.84], [1.89, 3.61, 10.55], [3.79, 6.62, 10.62], [1.89, 1.32, 11.32], [3.79, 4.49, 11.39], [0.0, 0.18, 12.89], [1.89, 3.33, 12.95], [0.0, 4.68, 13.64], [1.89, 1.06, 13.74], [3.79, 2.41, 14.43], [1.89, 5.57, 14.49], [1.89, 1.26, 15.99], [0.0, 4.41, 16.05], [1.89, 5.76, 16.73], [0.0, 2.14, 16.84], [1.89, 3.49, 17.52], [3.79, 6.64, 17.58], [0.0, 2.33, 19.09], [1.89, 5.5, 19.15], [3.79, 0.19, 19.83], [1.89, 3.22, 19.94], [3.79, 4.55, 20.63], [1.89, 1.08, 20.69], [1.89, 3.45, 22.18], [0.0, 6.53, 22.23], [1.89, 1.26, 22.92], [3.79, 4.28, 23.06], [1.89, 5.65, 23.67], [3.79, 2.15, 23.62], [0.0, 6.62, 36.58], [0.01, 4.41, 36.39], [1.9, 1.1, 36.07], [1.9, 3.34, 35.73], [1.9, 5.61, 35.28], [0.0, 2.02, 35.08], [0.0, 4.29, 34.15], [0.0, 6.55, 34.23], [1.9, 3.2, 33.53], [1.9, 0.97, 33.62], [1.9, 5.33, 32.84], [0.0, 2.36, 32.57], [0.0, 0.06, 31.92], [0.0, 4.49, 31.73], [1.9, 1.16, 31.3], [1.89, 3.39, 31.16], [1.9, 5.73, 30.43], [0.0, 1.94, 30.16], [0.0, 4.28, 29.48], [0.0, 6.48, 29.27], [1.9, 3.18, 28.89], [1.9, 0.95, 28.69], [1.9, 5.27, 28.0], [0.0, 2.38, 27.8], [0.0, 0.02, 27.04], [0.0, 4.46, 26.42], [1.9, 1.06, 26.36], [1.9, 3.28, 26.55], [1.9, 5.57, 25.66], [0.0, 2.09, 25.49]], "largest_force_eV_per_A": 0.049}, "notes_on_the_results": {"warnings": ["Co₂Si relaxed to a volume 6% under that of the measured structure from which it started."]}, "run_times": ["structure search with the learned potential PET-MAD and D3 (66 atoms): 177 s on 16 vCPUs (AMD EPYC).", "r²SCAN+rVV10 potentials and edges of a bulk crystal in our DFT code (6 atoms): 11 s on 16 vCPUs (AMD EPYC).", "HSE06 band edges of a bulk crystal in our DFT code (6 atoms): 9 s on 16 vCPUs (AMD EPYC).", "r²SCAN+rVV10 relaxation of a slab in our DFT code, 7 runs (30 to 66 atoms): 39 to 221 s each on 16 vCPUs (AMD EPYC).", "r²SCAN+rVV10 single point of a slab in our DFT code, 7 runs (30 to 66 atoms): 24 to 114 s each on 16 vCPUs (AMD EPYC)."]}